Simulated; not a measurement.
{"formula": "Pb3ZrTi2O9", "space_group": "Cm", "property": "Seebeck coefficient against doping and temperature", "of": {"carriers": "holes"}, "method": {"name": "Boltzmann equation at a constant relaxation time, on r²SCAN's bands with spin–orbit coupling", "program": "The DFT code and BoltzTraP2 26.3.1", "known_error": "In our only tests with gaps over 1 eV in r²SCAN, on three oxides and TiCoSb, whose gaps reach 2.2 eV, it fell short of all 14 measured coefficients, typically by a third."}, "notes": ["BoltzTraP2 interpolated the bands from 419 k-points that symmetry leaves distinct, and misses further points near the edges by about 1 meV.", "Each mass is that of one parabolic band with as many holes and the same conductivity or Seebeck coefficient.", "The values without an axis are for grains of all orientations side by side. In so low a symmetry the axes are the conductivity's principal ones, which are found anew at each doping and temperature.", "While one sign of carrier conducts, the coefficient depends on how the relaxation time changes with energy, and not on its length. The second set of values has scattering in proportion to the density of states, which in doped crystals missed measurements by more, nearly always falling short, and sometimes had the wrong sign.", "The highest power factor is sought among the dopings of 10¹⁷ to 10²¹ per cm³ that give the coefficient the carriers' own sign, and leave the Fermi level within 0.5 eV of the gap.", "Doping only moves the Fermi level in the static crystal's bands, which is crude at 10²¹ per cm³. Phonon drag and polarons are left out, and whether the crystal can be so doped or so heated isn't calculated.", "The remaining notes are on the crystal's structure and ground state.", "The gap in r²SCAN is typically 20 to 30% too narrow, by our tests."], "values": {"net_doping_per_cm3": [1e+18, 1e+19, 1e+20, 1e+21], "seebeck_coefficient_microvolt_per_K": {"300 K": [502, 306, 128, 28], "600 K": [590, 392, 202, 57], "900 K": [642, 444, 250, 88]}, "seebeck_coefficient_with_scattering_by_density_of_states_microvolt_per_K": {"300 K": [455, 260, 89, 4], "600 K": [538, 340, 153, 15], "900 K": [586, 388, 194, 30]}, "seebeck_coefficient_by_axis_microvolt_per_K": {"best conducting": {"300 K": [504, 307, 128, 35], "600 K": [592, 395, 205, 65], "900 K": [647, 449, 255, 94]}, "second": {"300 K": [502, 306, 127, 23], "600 K": [588, 390, 199, 51], "900 K": [636, 438, 244, 82]}, "third": {"300 K": [497, 301, 127, 22], "600 K": [589, 391, 202, 51], "900 K": [642, 444, 251, 87]}}, "conductivity_over_relaxation_time_1e18_per_ohm_m_s": {"300 K": [0.044, 0.44, 4.4, 33], "600 K": [0.042, 0.42, 4.1, 31], "900 K": [0.038, 0.38, 3.7, 28]}, "conductivity_over_relaxation_time_by_axis_1e18_per_ohm_m_s": {"best conducting": {"300 K": [0.056, 0.57, 5.6, 45], "600 K": [0.054, 0.54, 5.3, 43], "900 K": [0.05, 0.5, 4.9, 40]}, "second": {"300 K": [0.052, 0.53, 5.2, 37], "600 K": [0.05, 0.49, 4.8, 34], "900 K": [0.044, 0.44, 4.3, 31]}, "third": {"300 K": [0.024, 0.24, 2.3, 17], "600 K": [0.022, 0.22, 2.2, 16], "900 K": [0.02, 0.2, 2.0, 15]}}, "fermi_level_below_the_valence_band_top_eV": {"300 K": [-0.09, -0.03, 0.06, 0.3], "600 K": [-0.23, -0.11, 0.03, 0.29], "900 K": [-0.4, -0.22, -0.02, 0.26]}, "conductivity_mass_in_electron_masses": {"300 K": [0.64, 0.64, 0.64, 0.85], "600 K": [0.67, 0.67, 0.69, 0.91], "900 K": [0.74, 0.74, 0.76, 0.99]}, "seebeck_mass_in_electron_masses": {"300 K": [1.1, 1.1, 1.1, 0.94], "600 K": [1.1, 1.1, 1.1, 0.97], "900 K": [1.1, 1.1, 1.1, 1.0]}, "highest_power_factor_over_relaxation_time_1e10_W_per_m_K2_s": {"300 K": 7.2, "600 K": 18, "900 K": 29}, "doping_at_that_power_factor_per_cm3": {"300 K": 9e+19, "600 K": 2e+20, "900 K": 3e+20}, "seebeck_coefficient_at_that_power_factor_microvolt_per_K": {"300 K": 135, "600 K": 149, "900 K": 158}, "gap_of_these_bands_eV": 2.45}, "structure": {"cell": {"a": 10.277, "b": 5.603, "c": 7.035, "beta": 85.87}, "sites": [["Pb", "2a", 0, 0, 0], ["Pb", "2a", 0.3346, 0, 0.3257], ["Pb", "2a", 0.6577, 0, 0.6918], ["Zr", "2a", 0.976, 0, 0.4957], ["Ti", "2a", 0.3055, 0, 0.8242], ["Ti", "2a", 0.6511, 0, 0.1651], ["O", "2a", 0.1192, 0, 0.6615], ["O", "2a", 0.4409, 0, -0.0332], ["O", "2a", 0.7878, 0, 0.3039], ["O", "4b", 0.0345, 0.2623, 0.297], ["O", "4b", 0.1962, 0.2527, -0.0254], ["O", "4b", 0.358, 0.2449, 0.6414]], "relaxed_in": "r²SCAN", "starting_structure": "a calculated one from the Materials Project"}, "ground_state": {"method": "r²SCAN", "program": "dft", "energy_above_hull_meV_per_atom": 20, "magnetic_order": "none"}, "notes_on_the_results": {"notes": ["The bands have a gap of 2.45 eV, against a gap of 2.48 eV without spin–orbit coupling.", "Within 0.3 eV of their top, the valence bands have maxima at the zone-boundary point k = (0.5, 0.5, 0.5) (2 valleys). Here k is in the reciprocal axes of the conventional cell. Valleys with a barrier of under 15 meV between them count as one."]}, "run_times": {"this_property": ["r²SCAN+SOC single point with band energies, 4 runs (15 atoms, 48 k-points): from 62 s (bands at 150 k-points) to 88 s (bands at 69 k-points) on 16 vCPUs (Intel Xeon), summing to 5.0 min.", "BoltzTraP2, band interpolation and Boltzmann transport (15 atoms, 22 bands, 419 irreducible k-points): 8 s on 4 vCPUs (AMD EPYC).", "BoltzTraP2, band interpolation and search for valleys (15 atoms, 22 bands, 419 irreducible k-points): 3 s on 4 vCPUs (AMD EPYC).", "Together these used 81 vCPU-minutes."]}}